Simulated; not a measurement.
{"formula": "ScBi2", "space_group": "I4/mmm", "property": "optical response and colour of a metal", "method": {"name": "r²SCAN+rVV10", "program": "dft", "known_error": "In our tests on 21 metals, its reflectance near 633 nm missed the measured one by 4 percentage points in the median, but by 19 to 28 in copper, TiN and AuAl₂, and in an earlier test by 38 in VN."}, "notes": ["The spectrum is that of independent particles, without local fields or spin–orbit coupling. The free electrons' damping isn't calculated, but taken as 0.1 eV. The transitions between bands are smeared by 0.1 eV, and their lifetimes, which would smooth peaks and dips, are left out.", "A reflectance is a flat surface's at normal incidence, and the colour is that of its mirror reflection in daylight. They and ε are means over polarisations. The film is free-standing and has that mean ε, and the sunlight is AM1.5G. The sphere is far smaller than the wavelength, and a value for a range is a mean over photon energy.", "Local fields would change ε most for light polarised perpendicular to its layers.", "The lowest plasmon is taken as the first energy at which ε₁ rises through zero with an ε₂ under 2, or under 5 if that zero is sharp. The strongest peak of energy loss can lie far higher. Over 8 eV ε₁ often grazes zero, so the plasmon can be many eV wide, and another zero could have counted. Its energy hasn't been tested against measurement."], "structure": {"cell": {"a": 3.882, "c": 11.04}, "sites": [["Sc", "2a", 0, 0, 0], ["Bi", "4e", 0, 0, 0.3608]], "relaxed_in": "r²SCAN+rVV10", "starting_structure": "a calculated one from the Alexandria database"}, "values": {"unscreened_plasma_energy_of_free_electrons_eV": 4.37, "least_unscreened_plasma_energy_over_polarisations_eV": 3.72, "polarisation_of_plasmon_and_onset": "across c", "lowest_plasmon_eV": 15.49, "interband_onset_eV": null, "reflectance_percent": {"450 nm": 56, "550 nm": 56, "633 nm": 59, "650 nm": 60}, "permittivity_at_633_nm": {"ε1": -5.4, "ε2": 21}, "interband_ε2": {"0.5 eV": 36, "0.75 eV": 63, "1 eV": 56, "1.25 eV": 33, "1.5 eV": 27, "2 eV": 20, "3 eV": 11, "5 eV": 7.5}, "plasmonic_quality_−ε1/ε2_at_633_nm": 0.26, "colour_CIELAB": {"L*": 80, "a*": 0, "b*": 1, "C*": 1}, "sunlight_absorbed_by_an_opaque_piece_percent": 38, "daylight_through_a_10_nm_film_percent": 22, "width_of_hyperbolic_range_eV": 0.0, "absorption_of_a_small_sphere_in_water_um2_per_um3": {"400 to 700 nm": 17, "700 to 1350 nm": 4.5}, "mean_interband_ε2_from_800_to_2500_nm": 45}, "ground_state": {"method": "r²SCAN+rVV10", "program": "dft", "energy_above_hull_meV_per_atom": 134, "magnetic_order": "none"}, "notes_on_the_results": {"notes": ["The free electrons' plasma energy is 4.37 eV (4.7 across c and 3.7 along c). The plasmon is given for light polarised across c, where the crystal conducts best. That polarisation's ε₁ first rises through zero at 4.22 eV, but with an ε₂ of 8.0 that is too damped to count as a plasmon. The lowest zero that is sharp, or has little loss, is the plasmon at 15.49 eV.", "Up to 8 eV, the mean ε₂ of the transitions between bands has a local peak of 65 at 0.8 eV. For light polarised across c, the ε₂ of the transitions between bands is already over 1 at 0.3 eV, the lowest energy that is looked at, so no onset is given. A clear window, in which it stays under 1 just above the plasmon, is looked for only where the plasmon lies under 5 eV.", "At 633 nm, depending on the polarisation, it reflects 57% across c and 64% along c, a contrast of 8 points by the unrounded values.", "The absorption of a small sphere of it in water has no strong, clear peak between 0.5 and 5 eV, but rises to 71 μm² per μm³ by 5 eV. The sphere's plasmon needs ε₁ near −3.5 and a small ε₂.", "From 0.40 eV to 0.86 eV, ε₁ is negative for one polarisation and positive for another, and that is the widest of several such stretches. But to count as hyperbolic it has to be larger in size than ε₂ in both, and no such range is 0.05 eV wide. Within that stretch it comes nearest at 0.48 eV, where ε is −33 + 52i across c and 31 + 46i along c."]}, "run_times": {"this_property": ["r²SCAN+rVV10 single point with independent-particle optics (3 atoms, 800 k-points, 400-point k-mesh for the optics, 50 bands, k·p interpolation between the k-points): 21 s on 4 vCPUs (Intel Xeon)."]}}